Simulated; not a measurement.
{"film": "amorphous silicon oxycarbide with 9% C and no H", "guest": "Cr", "charge": "0", "method": "Plane-wave PAW DFT in our DFT code, at Γ, in fixed periodic cells with one added atom of the guest. Many starts were proposed by a learned potential, and r²SCAN found every structure here, with a cutoff of 330 eV, coarse grids and a held total spin. Energies are single points at those structures, with a free spin and the program's search for lower electronic states, in r²SCAN, r²SCAN+rVV10 and PBEsol at 570 eV, and in HSE06 and DD-PBE0 at 510 eV. (The cutoffs are smooth, and the program's warnings quote their upper ends, 10% higher.) Another method may prefer another site, spin or path than r²SCAN's. DD-PBE0 is PBE0 with 1/ε∞ of exact exchange, here 0.39. A full shell with a wide gap was tested for a magnetic state only in r²SCAN. There is no spin–orbit coupling, and no thermal or zero-point term. A cell's highest filled and lowest empty Kohn–Sham levels are given where they lie at the guest, shifted for its images, which can put them outside the gap.", "cells": "The film is modelled by 5 periodic cells, with no surface, which were chosen from 12 for a low energy and a wide gap. Each was built from chosen groups, with no dangling bond, by Wooten, Winer and Weaire's bond switching on our own rough springs, at a chosen 2.3 g/cm³, so its chemistry is assumed, and a deposited film has more defects. The learned potential PET-MAD-S 1.6 then relaxed each, with or without a brief anneal, and kept whichever of 50 or more local disturbances lowered it, and r²SCAN+rVV10 relaxed it to zero stress. This record uses 3 of them.", "check_against_measurements": "This film and charge haven't been checked. In the method's main check, which it missed, singly charged ions' barriers in SiO₂ and As₂Se₃ were about a quarter too low. Six looser comparisons were from 56% too low to 31% too high, and four disputed or doubtful measurements were missed by factors of 2 to 9.", "known_errors": "Cells' barriers scatter by a median 21% of their mean. A missed chain leaves a barrier too high, and a missed site too low. Searched twice as hard from another seed, 11 barriers under 2.8 eV moved by a mean of 7% (37% at worst). Higher ones are usually too high: 11 moved by a mean of 12% (39% at worst), mostly downwards. The RPA, at r²SCAN's structures, differed from 113 full shells' barriers by a mean of 4%, and VASP's r²SCAN from 14 barriers by 1%. In cells four times as large, 9 barriers at charge +1 moved by a mean of 1.4%, and 3 other saddles weren't found again. Real films have rarer and deeper traps, and other defects, than a few small cells do.", "film_alone": {"atoms_in_a_cell": {"Si": 42, "C": 10, "O": 64}, "density_g_per_cm3": 2.38, "r²SCAN_permittivity_at_Γ_as_a_median_of_three_cells": {"static": 4.67, "optical": 2.57}, "gap_at_Γ_eV": {"r²SCAN": 5.34, "r²SCAN+rVV10": 5.29, "PBEsol": 4.69, "HSE06": 6.15, "DD-PBE0": 8.11}}, "definitions": "A cell's barrier is the highest top on the lowest chain of hops found that takes the guest from its lowest site to a site at least 10 Å away, and counts from the lowest site. The search, in r²SCAN, pulled the guest from the low sites in many directions, ran elastic bands between some of them, converged the saddles that mattered, and relaxed to both sides of each. The other methods were run only at the first site and r²SCAN's one or two highest tops, so they can miss their own highest. It's that atom's own barrier, with no field and no other defect. The charge is the whole cell's, and the barrier has no correction for its images. The film's strain energy is that of its atoms as they stand, with the guest taken away, over the untouched film. Its lasting change compares the last site with the first, each emptied and relaxed. Two of the film's atoms count as bonded up to 0.33 Å over their covalent radii's sum, unless both are Si, Ge, B or P and they share two or more N, O or C neighbours. A bond is listed as broken or made only if their distance also changes by over 0.5 Å, and a metal's contacts with metals, Si or Ge aren't listed.", "this_charge's_mean_energy_over_the_stablest_at_mid-gap_eV": {"r²SCAN": 0.0, "HSE06": 0.0}, "mean_barrier_eV": {"r²SCAN": 2.88, "r²SCAN+rVV10": 2.87, "PBEsol": 2.96, "HSE06": 2.94, "DD-PBE0": 3.08}, "methods_spread_percent_of_r²SCAN's": 7, "methods_agree_on_the_cells'_order": true, "rates": {"about": "log₁₀ of the rate a second of such a move, from each method's mean barrier, with an assumed prefactor of 10¹³ a second, no field, and the film and the charge unchanged. An error of 0.2 eV is 1.5 powers of ten at 400 °C.", "100 °C": {"r²SCAN": -25.9, "r²SCAN+rVV10": -25.8, "PBEsol": -27.0, "HSE06": -26.7, "DD-PBE0": -28.6, "r²SCAN's_slowest_and_fastest_cells": [-36.8, -15.9]}, "400 °C": {"r²SCAN": -8.6, "r²SCAN+rVV10": -8.5, "PBEsol": -9.2, "HSE06": -9.0, "DD-PBE0": -10.1, "r²SCAN's_slowest_and_fastest_cells": [-14.6, -3.0]}}, "by_cell": {"cell 1": {"search": "12 paths that a learned potential proposed, 514 pulls (27 of them drawing together atoms of the film that had lost a bond) and 22 bands met 119 sites and 62 converged saddles, in 18,658 force calls, of which the last 7,247 gained little or nothing.", "barrier_eV": {"r²SCAN": 2.8, "r²SCAN+rVV10": 2.77, "PBEsol": 2.94, "HSE06": 2.86, "DD-PBE0": 2.93}, "r²SCAN": {"lowest_site": {"film's_bonds_changed": {"broken": {"Si–O": 1}}, "neighbours_Å": "O 1.82, O 2.10, Si 2.48", "guest's_Bader_charge_e": 1.09, "cell's_moment_μB": 4.0, "guest's_Hirshfeld_moment_μB": 3.8, "highest_filled_level": {"over_the_film's_valence_edge_eV": 2.2, "share_on_the_guest": 0.8}, "lowest_empty_level": {"over_the_film's_valence_edge_eV": 4.43, "share_on_the_guest": 0.63}, "film's_strain_energy_eV": 4.41, "atoms_within_3.6_Å_of_the_guest_xyz": "O 1.59 0.27 0.84; O -1.08 0.98 -1.52; Si -1.28 -0.57 2.04; Si -1.41 2.49 -0.82; O -2.20 2.01 0.51; O 0.02 3.08 -0.33; Si 2.28 0.02 2.25; Si -1.87 0.25 -2.78; O -2.87 -0.86 1.75"}, "highest_top": {"distance_from_the_lowest_site_Å": 9.6, "film's_bonds_changed_since_then": {"made": {"Si–O": 1}}, "neighbours_Å": "O 2.10", "guest's_Bader_charge_e": 0.79, "cell's_moment_μB": 6.0, "guest's_Hirshfeld_moment_μB": 4.88, "lowest_empty_level": {"over_the_film's_valence_edge_eV": 4.09, "share_on_the_guest": 0.58}, "film's_strain_energy_eV": 1.82, "atoms_within_3.6_Å_of_the_guest_xyz": "O -0.28 2.07 0.18; O 2.00 -1.55 -1.58; O 2.57 0.97 -1.30; O 1.39 1.85 2.18; Si 0.89 2.89 1.06; Si -1.01 2.88 -1.09; Si 3.13 -0.52 -1.05; O -3.35 0.63 0.99; O -2.48 2.29 -1.10; O 3.43 -0.84 0.51; O -3.26 -1.06 -1.08"}, "hops": [{"top_eV": 1.92, "neighbours_at_the_top_Å": "O 1.88, O 2.09", "next_site_eV": 0.17, "neighbours_there_Å": "O 1.85, O 2.37, Si 2.51", "guest_moves_Å": 0.9, "film's_largest_move_Å": 2.2}, {"top_eV": 2.74, "neighbours_at_the_top_Å": "O 1.99, O 2.06, O 2.24, O 2.35, O 2.64", "next_site_eV": 2.31, "neighbours_there_Å": "O 1.90, O 1.98, O 2.06, O 2.10", "guest_moves_Å": 4.4, "film's_largest_move_Å": 1.0, "lesser_sites_passed": 2}, {"top_eV": 2.49, "neighbours_at_the_top_Å": "O 1.85, O 2.15, O 2.28, O 2.40, O 2.44", "next_site_eV": 2.24, "neighbours_there_Å": "O 1.86, O 2.20, C 2.21, O 2.22", "guest_moves_Å": 1.3, "film's_largest_move_Å": 1.6, "lesser_sites_passed": 1}, {"top_eV": 2.72, "neighbours_at_the_top_Å": "O 1.98, O 2.13, O 2.30, O 2.52, O 2.59", "next_site_eV": 2.08, "neighbours_there_Å": "O 2.22, O 2.23, O 2.64", "guest_moves_Å": 2.7, "film's_largest_move_Å": 2.0, "lesser_sites_passed": 1}, {"top_eV": 2.8, "neighbours_at_the_top_Å": "O 2.10", "next_site_eV": 0.17, "neighbours_there_Å": "O 1.85, O 2.37, Si 2.51", "guest_moves_Å": 5.9, "film's_largest_move_Å": 0.9, "lesser_sites_passed": 1}], "film's_bonds_changed_at_the_end": {"broken": {"Si–O": 1}, "made": {"Si–O": 1}}, "lasting_change_in_the_film_eV": 0.0}}, "cell 2": {"search": "150 pulls and 6 bands met 86 sites and 15 converged saddles, in 6,173 force calls, of which the last 3,907 gained little or nothing.", "barrier_eV": {"r²SCAN": 2.14, "r²SCAN+rVV10": 2.12, "PBEsol": 2.1, "HSE06": 2.15, "DD-PBE0": 2.26}, "r²SCAN": {"lowest_site": {"film's_bonds_changed": {"broken": {"Si–O": 1}}, "neighbours_Å": "O 1.84, O 2.15, Si 2.45", "guest's_Bader_charge_e": 1.1, "cell's_moment_μB": 4.0, "guest's_Hirshfeld_moment_μB": 3.83, "highest_filled_level": {"over_the_film's_valence_edge_eV": 2.42, "share_on_the_guest": 0.78}, "lowest_empty_level": {"over_the_film's_valence_edge_eV": 4.24, "share_on_the_guest": 0.56}, "film's_strain_energy_eV": 4.84, "atoms_within_3.6_Å_of_the_guest_xyz": "O -1.34 0.11 1.26; O 1.37 1.37 -0.92; Si -0.98 -0.84 -2.08; Si -2.46 1.16 0.84; O -2.21 1.83 -0.65; O 0.58 -1.15 -2.68; Si 0.77 2.92 -1.06; O -0.07 3.30 0.24; Si 2.45 0.95 -2.15; O 3.07 -0.47 -1.81"}, "highest_top": {"distance_from_the_lowest_site_Å": 6.1, "film's_bonds_changed_since_then": {"made": {"Si–O": 1}}, "neighbours_Å": "O 2.15, O 2.39", "guest's_Bader_charge_e": 0.73, "cell's_moment_μB": 4.0, "guest's_Hirshfeld_moment_μB": 4.46, "lowest_empty_level": {"over_the_film's_valence_edge_eV": 4.54, "share_on_the_guest": 0.47}, "film's_strain_energy_eV": 1.36, "atoms_within_3.6_Å_of_the_guest_xyz": "O 0.29 0.60 2.04; O 0.02 -1.09 -2.12; Si -1.35 -2.02 -1.88; Si -0.94 -0.10 2.99; Si 1.30 1.94 2.17; O -0.81 -1.70 2.71; O 2.63 1.57 1.29; O -1.41 -2.96 -0.55; O -2.55 -0.96 -1.92; O -2.05 2.56 0.91; Si -2.97 1.15 1.25; O 0.53 3.11 1.36; O -3.47 -0.22 0.38"}, "hops": [{"top_eV": 1.94, "neighbours_at_the_top_Å": "O 2.29, O 2.37, Si 2.37, O 2.50", "next_site_eV": 1.79, "neighbours_there_Å": "O 2.12, O 2.28, Si 2.55", "guest_moves_Å": 2.4, "film's_largest_move_Å": 1.6, "lesser_sites_passed": 1}, {"top_eV": 1.88, "neighbours_at_the_top_Å": "O 2.33", "next_site_eV": 1.79, "neighbours_there_Å": "O 2.22, O 2.24, Si 2.51", "guest_moves_Å": 4.8, "film's_largest_move_Å": 0.8, "lesser_sites_passed": 2}, {"top_eV": 2.14, "neighbours_at_the_top_Å": "O 2.15, O 2.39", "next_site_eV": 1.34, "neighbours_there_Å": "O 1.97, Si 2.46, O 2.50", "guest_moves_Å": 1.6, "film's_largest_move_Å": 0.7, "lesser_sites_passed": 1}, {"top_eV": 1.72, "neighbours_at_the_top_Å": "O 2.17", "next_site_eV": 0.85, "neighbours_there_Å": "O 1.83, O 2.39, Si 2.44", "guest_moves_Å": 4.8, "film's_largest_move_Å": 1.2, "lesser_sites_passed": 1}], "film's_bonds_changed_at_the_end": {"broken": {"Si–O": 1}, "made": {"Si–O": 1}}, "lasting_change_in_the_film_eV": 0.0}}, "cell 3": {"search": "12 paths that a learned potential proposed, 322 pulls (20 of them drawing together atoms of the film that had lost a bond) and 20 bands met 138 sites and 46 converged saddles, in 12,840 force calls, of which the last 7,713 gained little or nothing.", "barrier_eV": {"r²SCAN": 3.69, "r²SCAN+rVV10": 3.72, "PBEsol": 3.84, "HSE06": 3.81, "DD-PBE0": 4.05}, "r²SCAN": {"lowest_site": {"film's_bonds_changed": {"broken": {"Si–C": 2}}, "neighbours_Å": "O 2.07, O 2.09, C 2.17, C 2.17", "guest's_Bader_charge_e": 1.27, "cell's_moment_μB": 4.0, "guest's_Hirshfeld_moment_μB": 3.7, "highest_filled_level": {"over_the_film's_valence_edge_eV": 1.72, "share_on_the_guest": 0.8}, "lowest_empty_level": {"over_the_film's_valence_edge_eV": 4.5, "share_on_the_guest": 0.17}, "film's_strain_energy_eV": 3.56, "atoms_within_3.6_Å_of_the_guest_xyz": "O -0.60 -1.96 0.31; O 1.77 -0.60 0.94; C 0.29 2.14 0.17; C -2.13 0.04 -0.43; Si -2.26 -1.65 0.15; Si -0.14 2.06 1.95; O 0.68 0.86 2.74; Si -2.10 0.54 -2.19; O -1.71 1.55 2.06; Si -2.73 1.32 0.77; Si 2.29 -2.08 0.44; Si -0.96 2.85 -0.95; O -1.15 1.89 -2.29; O 1.91 -2.37 -1.10; Si 2.05 0.02 2.56; Si 1.93 2.90 0.05; Si -0.08 -3.49 0.69; O -1.47 -0.66 -3.18"}, "highest_top": {"distance_from_the_lowest_site_Å": 6.5, "film's_bonds_changed_since_then": {"made": {"Si–C": 1}}, "neighbours_Å": "O 2.10, O 2.42", "guest's_Bader_charge_e": 0.87, "cell's_moment_μB": 6.0, "guest's_Hirshfeld_moment_μB": 4.81, "lowest_empty_level": {"over_the_film's_valence_edge_eV": 3.59, "share_on_the_guest": 0.66}, "film's_strain_energy_eV": 1.99, "atoms_within_3.6_Å_of_the_guest_xyz": "O -1.70 -0.79 0.95; O -1.19 1.52 1.46; Si -2.34 0.44 1.90; Si -0.79 3.07 1.18; O -0.72 3.31 -0.41; O 2.53 2.27 0.58; Si -2.51 -2.23 1.00"}, "hops": [{"top_eV": 2.27, "neighbours_at_the_top_Å": "O 2.16, C 2.17, C 2.17, Si 2.78", "next_site_eV": 1.58, "neighbours_there_Å": "C 2.17, C 2.18, O 2.22, Si 2.36", "guest_moves_Å": 0.3, "film's_largest_move_Å": 1.4}, {"top_eV": 3.56, "neighbours_at_the_top_Å": "O 2.10", "next_site_eV": 2.97, "neighbours_there_Å": "O 2.11, O 2.19, O 2.48", "guest_moves_Å": 4.4, "film's_largest_move_Å": 1.8, "lesser_sites_passed": 2}, {"top_eV": 3.69, "neighbours_at_the_top_Å": "O 2.10, O 2.42", "next_site_eV": 2.99, "neighbours_there_Å": "O 2.20, O 2.34", "guest_moves_Å": 4.6, "film's_largest_move_Å": 0.3}, {"top_eV": 3.34, "neighbours_at_the_top_Å": "O 2.17, O 2.25", "next_site_eV": 2.06, "neighbours_there_Å": "O 1.89, O 2.42, Si 2.47, O 2.54", "guest_moves_Å": 2.8, "film's_largest_move_Å": 1.0, "lesser_sites_passed": 1}, {"top_eV": 3.15, "neighbours_at_the_top_Å": "O 1.86, O 2.15, O 2.24, Si 2.34", "next_site_eV": 2.27, "neighbours_there_Å": "O 1.85, O 1.99, O 2.10", "guest_moves_Å": 1.2, "film's_largest_move_Å": 1.3, "lesser_sites_passed": 2}, {"top_eV": 3.56, "neighbours_at_the_top_Å": "O 1.86, O 1.99, O 1.99, Si 2.45, C 2.46, C 2.51", "next_site_eV": 3.25, "neighbours_there_Å": "O 1.87, O 2.01, O 2.04, C 2.19, C 2.32, Si 2.47", "guest_moves_Å": 1.7, "film's_largest_move_Å": 1.2}], "film's_bonds_changed_at_the_end": {"broken": {"Si–O": 2}, "made": {"Si–C": 1, "Si–O": 1}}, "lasting_change_in_the_film_eV": -2.81}}}, "doubts": ["Some of these results are doubtful; see the notes after them."], "notes_on_the_results": {"doubts": ["At the highest top in cell 1, in r²SCAN, r²SCAN+rVV10, PBEsol, HSE06 and DD-PBE0, an electron lies in the film, away from the guest.", "At the highest top in cell 1, the state in r²SCAN, r²SCAN+rVV10, PBEsol, HSE06 and DD-PBE0 has a moment of about 6 μB, but the structure was found with 4.", "At the highest top in cell 2, in r²SCAN, r²SCAN+rVV10, HSE06 and DD-PBE0, an electron lies in the film, away from the guest.", "In cell 2 the single points put the barrier far from the search's own, so an electronic state probably differs.", "At the highest top in cell 3, in r²SCAN, r²SCAN+rVV10, PBEsol and HSE06, an electron lies in the film, away from the guest.", "At the highest top in cell 3, in DD-PBE0, much of the spin lies in the film, away from the guest.", "At the highest top in cell 3, the state in r²SCAN, r²SCAN+rVV10, PBEsol, HSE06 and DD-PBE0 has a moment of about 6 μB, but the structure was found with 4."]}, "run_times": ["further relaxations at one charge, in r²SCAN at the searches' cutoff, in our DFT code, 3 runs (117 atoms): 129 to 162 s each on one H100.", "a stretch of the search for hops, in r²SCAN at the searches' cutoff, in our DFT code, 5 runs (117 atoms): 671 to 3,151 s each on one H100.", "searches for saddles and their ends with a learned potential, and not DFT, 4 runs (117 atoms): 314 to 601 s each on one shared H100.", "saddles from proposed paths, in r²SCAN at the searches' cutoff, in our DFT code, 2 runs (117 atoms): 467 to 533 s each on one H100.", "single points in r²SCAN, with the search for lower states, in our DFT code, 10 runs (116 to 117 atoms): 134 to 812 s each on 8 vCPUs (AMD EPYC 9755).", "single points in r²SCAN, then r²SCAN+rVV10, then PBEsol, with the search for lower states, in our DFT code, 8 runs (117 atoms): 208 to 461 s each on 8 vCPUs (AMD EPYC 9755).", "single points in HSE06, then DD-PBE0, with the search for lower states, in our DFT code, 8 runs (117 atoms): 31 to 70 s each on one H100.", "relaxations of the film with the guest taken out, in r²SCAN at the searches' cutoff, in our DFT code, 3 runs (116 atoms): 221 to 326 s each on 4 vCPUs (AMD EPYC 9755).", "bands that could complete a lower chain, in r²SCAN at the searches' cutoff, in our DFT code (117 atoms): 152 s on one H100."]}